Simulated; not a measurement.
{"formula": "YInTe2", "space_group": "Pmmn", "property": "Bader charges", "method": {"name": "r²SCAN+rVV10, with Bader's analysis of the density", "program": "our DFT code", "known_error": "In our tests on over 100 crystals, our DFT code's and VASP's mean charges of an element differed by 0.01 e in the median, and by about 0.3 e at most, in perchlorates, where our DFT code's match a calculation with all the electrons."}, "notes": ["Sites are numbered by element in the order of the structure's list, and are given only where an element's atoms differ by 0.05 e or more.", "A Bader charge is not an oxidation state: in a salt it's usually smaller, and in an alloy it also counts how the atoms share the space.", "Our own script averages the atoms' charges, and gives any maximum of the density on a bond between two like atoms of a non-metal or metalloid to those atoms.", "The values leave out spin–orbit coupling."], "caution": "The crystal's structure or ground state is in some doubt; see the notes after the results.", "structure": {"origin_choice": 2, "cell": {"a": 4.325, "b": 6.375, "c": 9.562}, "sites": [["Y", "2a", 0.25, 0.25, 0.1175], ["In", "2a", 0.25, 0.25, 0.6057], ["Te", "2b", 0.25, 0.75, 0.1164], ["Te", "2b", 0.25, 0.75, 0.6624]], "relaxed_in": "r²SCAN+rVV10", "starting_structure": "a calculated one from the Alexandria database"}, "values": {"mean_charges_e": {"Y": 1.83, "In": 0.54, "Te": -1.18}, "charges_of_unlike_sites_e": {"Te1": -1.28, "Te2": -1.09}, "mean_basin_volumes_Å3": {"Y": 17.0, "In": 28.6, "Te": 43.1}}, "ground_state": {"method": "r²SCAN+rVV10", "program": "our DFT code", "energy_above_hull_meV_per_atom": 61, "magnetic_order": "none"}, "notes_on_the_results": {"notes": ["The remaining notes are on the crystal's structure and ground state.", "Another structure of this formula, one built by analogy with a form of TlYTe₂, in space group R-3m, lies 42 meV per atom below the crystal.", "In r²SCAN+rVV10, a gap as narrow as this crystal's is often half the real one, or less."]}, "run_times": {"this_property": ["Our DFT code, r²SCAN+rVV10 single point with Bader charges (8 atoms, 144 k-points): 20 s on 4 vCPUs (Intel Xeon)."]}}